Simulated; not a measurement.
{"material": "InSb/Cd₀.₀₆₂₅Mg₀.₉₃₇₅Te on InSb(110)", "family": "junctions between semiconductors of different families", "design": {"substrate": "InSb", "face": "110", "first": "InSb", "second": "Cd0.0625Mg0.9375Te"}, "junction": "InSb/Cd₀.₀₆₂₅Mg₀.₉₃₇₅Te on InSb(110)", "substrate": "InSb", "face": "110", "method": "VASP. Each layer is strained to the substrate's lattice and relaxed in r²SCAN+rVV10. Its band edges are HSE06's, plus the shift that spin–orbit coupling gives the valence edge in r²SCAN. A superlattice of the two, relaxed in r²SCAN, lines them up. An alloy's conduction edge is the centre of its lowest unfolded valley. Its valence edge comes from the centre of its cell's three top levels, split again by the standard three-band formula, with its parents' calculated splitting under this strain and the cell's own strength of spin–orbit coupling.", "check_against_measurements": {"summary": "Against 14 measured junctions between families, the barrier for holes missed by 0.38 eV on average and by up to 0.75. Ten have germanium or its tin alloy as one side, six of them from one laboratory, and all ten steps came out too large in size. Only two join a III–V to a II–VI, and both came out about 0.2 eV too small. The other two, with silicon and copper chloride, came out 0.6 eV too small, and silicon-rich layers were left out of these rules after that was seen. Ten were measured on (001), where the offset depends on the interface's make-up, and all were calculated on (110). Barriers for electrons missed by 0.34 on average, their changes were no better than predicting none, and the gaps weren't scored.", "properties": {"barrier for holes": {"bar": "missed, with values 0.38 eV off on average against a bar of 0.34, though its error in a change is 0.17 where predicting no change has 0.49", "least_change_taken_as_resolved": "0.65 eV"}}, "failed": {"barrier for electrons": "an error in a change of 0.34 eV, against a bar of 0.17 and 0.33 for predicting no change"}}, "limits": "The atoms are at rest and the interfaces abrupt. Each layer is taken as coherent and uniform, whether or not it could be grown so. This method's gaps are mostly too small, by up to about 0.3 eV in cubic III–V compounds, 0.5 in cubic II–VI ones and 0.9 in ZnO, so it can close a narrow gap that is really open. Real interfaces between families mix and dope each other, which is left out. Against the centre of the top levels in cells of 256 atoms, in r²SCAN without spin–orbit coupling, an alloy's valence edge was mostly within 0.04 eV, but up to 0.12 too low in alloys of very unlike anions, whose highest, partly localised level lay up to 0.18 above it. The small cell also mixes the valleys, so the conduction edge can lie 0.3 eV above the cell's lowest level, and is then uncertain by about 0.1.", "definition": "A barrier is the step in energy that a carrier meets in passing from the first layer into the second, as the mean of the superlattice's two interfaces. For electrons it is the second layer's conduction edge less the first's, and for holes the first layer's valence edge less the second's.", "barriers_eV": {"HSE06": {"electrons": 1.216, "holes": 1.436}, "HSE06 with spin–orbit coupling": {"electrons": 1.216, "holes": 1.443}}, "alignment_as_calculated": "of type I, with both carriers in the first layer", "first_layer": {"material": "InSb", "cell": "four atoms", "unstrained_a_by_Vegards_law_A": 6.527, "mean_strain_in_plane_percent": 0.0, "strain_along_growth_axis_percent": 0.0, "mean_tensile_stress_in_plane_GPa": 0.0, "mean_bond_lengths_A": {"In–Sb": 2.826}, "band_gap_eV": {"HSE06": 0.308, "HSE06 with spin–orbit coupling": 0.077}, "HSE06_valleys_above_conduction_edge_eV": {"Γ": [-0.0], "L": [0.74, 0.74, 0.74, 0.74], "Δ": [1.42, 1.42, 1.42], "X": [1.55, 1.55, 1.55]}, "r2SCAN_splitting_of_top_two_valence_bands_eV": 0.0, "structure_before_relaxing": {"cell_A": [[4.615, 0.0, 0.0], [0.0, 6.527, 0.0], [0.0, 0.0, 4.615]], "symbols": ["In", "Sb", "In", "Sb"], "positions_A": [[0.0, 0.0, 1.154], [0.0, 1.632, 3.461], [2.308, 3.264, 3.461], [2.308, 4.895, 1.154]]}, "structure_after_relaxing": {"cell_A": [[4.615, 0.0, 0.0], [0.0, 6.527, 0.0], [0.0, 0.0, 4.615]], "symbols": ["In", "Sb", "In", "Sb"], "positions_A": [[0.0, 0.0, 1.154], [0.0, 1.632, 3.461], [2.308, 3.264, 3.461], [2.308, 4.895, 1.154]]}}, "second_layer": {"material": "Cd0.0625Mg0.9375Te", "cell": "one special quasirandom structure of 32 atoms", "unstrained_a_by_Vegards_law_A": 6.457, "mean_strain_in_plane_percent": 1.08, "strain_along_growth_axis_percent": -0.93, "mean_tensile_stress_in_plane_GPa": 0.7, "mean_bond_lengths_A": {"Cd–Te": 2.842, "Mg–Te": 2.805}, "band_gap_eV": {"HSE06": 2.959, "HSE06 with spin–orbit coupling": 2.736}, "HSE06_valleys_above_conduction_edge_eV": {"Γ": [0.0], "X": [0.49, 0.49, 0.5], "Δ": [0.64, 0.64, 0.64], "L": [0.81, 0.81, 0.91, 0.91]}, "splitting_of_top_two_valence_bands_from_its_parents_under_this_strain_eV": 0.074, "small_cells_own_highest_level_above_the_valence_edge_eV": 0.002, "structure_before_relaxing": {"cell_A": [[9.231, 0.0, 0.0], [0.0, 13.054, 0.0], [0.0, 0.0, 9.073]], "symbols": ["Cd", "Te", "Mg", "Te", "Mg", "Te", "Mg", "Te", "Mg", "Te", "Mg", "Te", "Mg", "Te", "Mg", "Te", "Mg", "Te", "Mg", "Te", "Mg", "Te", "Mg", "Te", "Mg", "Te", "Mg", "Te", "Mg", "Te", "Mg", "Te"], "positions_A": [[0.0, 0.0, 1.134], [0.0, 1.632, 3.402], [2.308, 3.264, 3.402], [2.308, 4.895, 1.134], [0.0, 0.0, 5.67], [0.0, 1.632, 7.939], [2.308, 3.264, 7.939], [2.308, 4.895, 5.67], [0.0, 6.527, 1.134], [0.0, 8.159, 3.402], [2.308, 9.79, 3.402], [2.308, 11.422, 1.134], [0.0, 6.527, 5.67], [0.0, 8.159, 7.939], [2.308, 9.79, 7.939], [2.308, 11.422, 5.67], [4.615, 0.0, 1.134], [4.615, 1.632, 3.402], [6.923, 3.264, 3.402], [6.923, 4.895, 1.134], [4.615, 0.0, 5.67], [4.615, 1.632, 7.939], [6.923, 3.264, 7.939], [6.923, 4.895, 5.67], [4.615, 6.527, 1.134], [4.615, 8.159, 3.402], [6.923, 9.79, 3.402], [6.923, 11.422, 1.134], [4.615, 6.527, 5.67], [4.615, 8.159, 7.939], [6.923, 9.79, 7.939], [6.923, 11.422, 5.67]]}, "structure_after_relaxing": {"cell_A": [[9.231, 0.0, 0.0], [0.0, 13.054, 0.0], [0.0, 0.0, 9.046]], "symbols": ["Cd", "Te", "Mg", "Te", "Mg", "Te", "Mg", "Te", "Mg", "Te", "Mg", "Te", "Mg", "Te", "Mg", "Te", "Mg", "Te", "Mg", "Te", "Mg", "Te", "Mg", "Te", "Mg", "Te", "Mg", "Te", "Mg", "Te", "Mg", "Te"], "positions_A": [[0.0, -0.018, 1.131], [0.0, 1.663, 3.42], [2.31, 3.254, 3.393], [2.307, 4.907, 1.131], [-0.0, -0.015, 5.655], [0.0, 1.662, 7.889], [2.31, 3.254, 7.916], [2.308, 4.909, 5.654], [0.0, 6.517, 1.13], [0.0, 8.171, 3.392], [2.308, 9.777, 3.396], [2.336, 11.412, 1.131], [-0.0, 6.516, 5.653], [-0.0, 8.171, 7.915], [2.308, 9.778, 7.912], [2.308, 11.435, 5.653], [4.616, -0.007, 1.13], [4.616, 1.643, 3.392], [6.921, 3.255, 3.393], [6.923, 4.907, 1.131], [4.615, -0.01, 5.653], [4.616, 1.643, 7.915], [6.921, 3.254, 7.916], [6.922, 4.909, 5.654], [4.615, 6.517, 1.13], [4.615, 8.168, 3.393], [6.923, 9.777, 3.397], [6.895, 11.412, 1.132], [4.615, 6.517, 5.654], [4.615, 8.169, 7.914], [6.923, 9.777, 7.913], [6.922, 11.434, 5.655]]}}, "superlattice_before_relaxing": {"cell_A": [[9.231, 0.0, 0.0], [0.0, 13.054, 0.0], [0.0, 0.0, 36.554]], "symbols": ["In", "Sb", "In", "Sb", "In", "Sb", "In", "Sb", "In", "Sb", "In", "Sb", "In", "Sb", "In", "Sb", "In", "Sb", "In", "Sb", "In", "Sb", "In", "Sb", "In", "Sb", "In", "Sb", "In", "Sb", "In", "Sb", "In", "Sb", "In", "Sb", "In", "Sb", "In", "Sb", "In", "Sb", "In", "Sb", "In", "Sb", "In", "Sb", "In", "Sb", "In", "Sb", "In", "Sb", "In", "Sb", "In", "Sb", "In", "Sb", "In", "Sb", "In", "Sb", "Cd", "Te", "Mg", "Te", "Mg", "Te", "Mg", "Te", "Mg", "Te", "Mg", "Te", "Mg", "Te", "Mg", "Te", "Mg", "Te", "Mg", "Te", "Mg", "Te", "Mg", "Te", "Mg", "Te", "Mg", "Te", "Mg", "Te", "Mg", "Te", "Cd", "Te", "Mg", "Te", "Mg", "Te", "Mg", "Te", "Mg", "Te", "Mg", "Te", "Mg", "Te", "Mg", "Te", "Mg", "Te", "Mg", "Te", "Mg", "Te", "Mg", "Te", "Mg", "Te", "Mg", "Te", "Mg", "Te", "Mg", "Te"], "positions_A": [[0.0, 0.0, 1.154], [0.0, 1.632, 3.461], [2.308, 3.264, 3.461], [2.308, 4.895, 1.154], [0.0, 0.0, 5.769], [0.0, 1.632, 8.077], [2.308, 3.264, 8.077], [2.308, 4.895, 5.769], [0.0, 0.0, 10.384], [0.0, 1.632, 12.692], [2.308, 3.264, 12.692], [2.308, 4.895, 10.384], [0.0, 0.0, 15.0], [0.0, 1.632, 17.307], [2.308, 3.264, 17.307], [2.308, 4.895, 15.0], [0.0, 6.527, 1.154], [0.0, 8.159, 3.461], [2.308, 9.79, 3.461], [2.308, 11.422, 1.154], [0.0, 6.527, 5.769], [0.0, 8.159, 8.077], [2.308, 9.79, 8.077], [2.308, 11.422, 5.769], [0.0, 6.527, 10.384], [0.0, 8.159, 12.692], [2.308, 9.79, 12.692], [2.308, 11.422, 10.384], [0.0, 6.527, 15.0], [0.0, 8.159, 17.307], [2.308, 9.79, 17.307], [2.308, 11.422, 15.0], [4.615, 0.0, 1.154], [4.615, 1.632, 3.461], [6.923, 3.264, 3.461], [6.923, 4.895, 1.154], [4.615, 0.0, 5.769], [4.615, 1.632, 8.077], [6.923, 3.264, 8.077], [6.923, 4.895, 5.769], [4.615, 0.0, 10.384], [4.615, 1.632, 12.692], [6.923, 3.264, 12.692], [6.923, 4.895, 10.384], [4.615, 0.0, 15.0], [4.615, 1.632, 17.307], [6.923, 3.264, 17.307], [6.923, 4.895, 15.0], [4.615, 6.527, 1.154], [4.615, 8.159, 3.461], [6.923, 9.79, 3.461], [6.923, 11.422, 1.154], [4.615, 6.527, 5.769], [4.615, 8.159, 8.077], [6.923, 9.79, 8.077], [6.923, 11.422, 5.769], [4.615, 6.527, 10.384], [4.615, 8.159, 12.692], [6.923, 9.79, 12.692], [6.923, 11.422, 10.384], [4.615, 6.527, 15.0], [4.615, 8.159, 17.307], [6.923, 9.79, 17.307], [6.923, 11.422, 15.0], [0.0, 13.036, 19.593], [0.0, 1.663, 21.881], [2.31, 3.254, 21.854], [2.307, 4.907, 19.592], [9.23, 13.039, 24.116], [0.0, 1.662, 26.35], [2.31, 3.254, 26.377], [2.308, 4.909, 24.116], [0.0, 6.517, 19.591], [0.0, 8.171, 21.853], [2.308, 9.777, 21.857], [2.336, 11.412, 19.592], [9.23, 6.516, 24.115], [9.231, 8.171, 26.376], [2.308, 9.778, 26.373], [2.308, 11.435, 24.115], [4.616, 13.047, 19.591], [4.616, 1.643, 21.853], [6.921, 3.255, 21.854], [6.923, 4.907, 19.592], [4.615, 13.044, 24.114], [4.616, 1.643, 26.376], [6.921, 3.254, 26.377], [6.922, 4.909, 24.115], [4.615, 6.517, 19.591], [4.615, 8.168, 21.854], [6.923, 9.777, 21.858], [6.895, 11.412, 19.593], [4.615, 6.517, 24.115], [4.615, 8.169, 26.376], [6.923, 9.777, 26.374], [6.922, 11.434, 24.116], [0.0, 13.036, 28.639], [0.0, 1.663, 30.927], [2.31, 3.254, 30.9], [2.307, 4.907, 28.638], [9.23, 13.039, 33.162], [0.0, 1.662, 35.396], [2.31, 3.254, 35.423], [2.308, 4.909, 33.162], [0.0, 6.517, 28.637], [0.0, 8.171, 30.899], [2.308, 9.777, 30.903], [2.336, 11.412, 28.638], [9.23, 6.516, 33.161], [9.231, 8.171, 35.422], [2.308, 9.778, 35.419], [2.308, 11.435, 33.161], [4.616, 13.047, 28.637], [4.616, 1.643, 30.899], [6.921, 3.255, 30.9], [6.923, 4.907, 28.638], [4.615, 13.044, 33.161], [4.616, 1.643, 35.423], [6.921, 3.254, 35.423], [6.922, 4.909, 33.162], [4.615, 6.517, 28.638], [4.615, 8.168, 30.901], [6.923, 9.777, 30.904], [6.895, 11.412, 28.639], [4.615, 6.517, 33.161], [4.615, 8.169, 35.422], [6.923, 9.777, 35.42], [6.922, 11.434, 33.162]]}, "superlattice_after_relaxing": {"cell_A": [[9.231, 0.0, 0.0], [0.0, 13.054, 0.0], [0.0, 0.0, 36.554]], "symbols": ["In", "Sb", "In", "Sb", "In", "Sb", "In", "Sb", "In", "Sb", "In", "Sb", "In", "Sb", "In", "Sb", "In", "Sb", "In", "Sb", "In", "Sb", "In", "Sb", "In", "Sb", "In", "Sb", "In", "Sb", "In", "Sb", "In", "Sb", "In", "Sb", "In", "Sb", "In", "Sb", "In", "Sb", "In", "Sb", "In", "Sb", "In", "Sb", "In", "Sb", "In", "Sb", "In", "Sb", "In", "Sb", "In", "Sb", "In", "Sb", "In", "Sb", "In", "Sb", "Cd", "Te", "Mg", "Te", "Mg", "Te", "Mg", "Te", "Mg", "Te", "Mg", "Te", "Mg", "Te", "Mg", "Te", "Mg", "Te", "Mg", "Te", "Mg", "Te", "Mg", "Te", "Mg", "Te", "Mg", "Te", "Mg", "Te", "Mg", "Te", "Cd", "Te", "Mg", "Te", "Mg", "Te", "Mg", "Te", "Mg", "Te", "Mg", "Te", "Mg", "Te", "Mg", "Te", "Mg", "Te", "Mg", "Te", "Mg", "Te", "Mg", "Te", "Mg", "Te", "Mg", "Te", "Mg", "Te", "Mg", "Te"], "positions_A": [[-0.0, -0.031, 1.257], [-0.0, 1.73, 3.455], [2.308, 3.372, 3.433], [2.308, 4.895, 1.063], [-0.0, 0.081, 5.755], [-0.0, 1.708, 8.068], [2.308, 3.341, 8.074], [2.308, 4.973, 5.763], [0.0, 0.076, 10.376], [0.0, 1.708, 12.686], [2.308, 3.344, 12.701], [2.308, 4.971, 10.387], [0.0, 0.091, 15.004], [-0.0, 1.672, 17.336], [2.329, 3.25, 17.209], [2.309, 4.998, 14.999], [-0.0, 6.495, 1.253], [-0.0, 8.256, 3.454], [2.308, 9.899, 3.432], [2.307, 11.423, 1.064], [-0.0, 6.608, 5.756], [0.0, 8.234, 8.071], [2.308, 9.867, 8.075], [2.308, 11.499, 5.763], [0.0, 6.605, 10.384], [0.0, 8.237, 12.696], [2.308, 9.873, 12.702], [2.308, 11.498, 10.387], [0.0, 6.64, 15.029], [0.0, 8.159, 17.399], [2.31, 9.757, 17.215], [2.312, 11.514, 15.01], [4.615, -0.032, 1.253], [4.615, 1.729, 3.454], [6.923, 3.372, 3.433], [6.923, 4.895, 1.063], [4.615, 0.081, 5.756], [4.615, 1.708, 8.071], [6.923, 3.341, 8.074], [6.923, 4.973, 5.763], [4.615, 0.077, 10.382], [4.615, 1.708, 12.695], [6.923, 3.344, 12.701], [6.923, 4.971, 10.387], [4.615, 0.11, 15.026], [4.615, 1.626, 17.401], [6.902, 3.25, 17.209], [6.922, 4.998, 14.999], [4.615, 6.495, 1.254], [4.615, 8.256, 3.454], [6.923, 9.899, 3.432], [6.923, 11.423, 1.064], [4.615, 6.608, 5.755], [4.615, 8.234, 8.07], [6.923, 9.867, 8.075], [6.923, 11.499, 5.763], [4.615, 6.604, 10.382], [4.615, 8.238, 12.691], [6.923, 9.873, 12.702], [6.923, 11.498, 10.387], [4.615, 6.64, 15.021], [4.615, 8.152, 17.394], [6.921, 9.757, 17.215], [6.919, 11.514, 15.01], [-0.0, 13.049, 19.554], [-0.0, 1.596, 21.923], [2.31, 3.169, 21.882], [2.309, 4.853, 19.635], [9.231, 12.966, 24.139], [0.0, 1.612, 26.358], [2.314, 3.199, 26.376], [2.31, 4.852, 24.12], [0.0, 6.468, 19.625], [0.0, 8.1, 21.898], [2.305, 9.692, 21.88], [2.323, 11.363, 19.632], [9.231, 6.447, 24.146], [9.231, 8.114, 26.39], [2.308, 9.713, 26.369], [2.309, 11.372, 24.119], [4.615, 12.992, 19.63], [4.615, 1.576, 21.899], [6.92, 3.169, 21.882], [6.922, 4.853, 19.635], [4.615, 12.975, 24.144], [4.615, 1.59, 26.388], [6.917, 3.199, 26.376], [6.92, 4.852, 24.12], [4.615, 6.471, 19.627], [4.615, 8.102, 21.899], [6.925, 9.692, 21.88], [6.907, 11.363, 19.632], [4.615, 6.45, 24.145], [4.615, 8.111, 26.39], [6.922, 9.713, 26.369], [6.922, 11.372, 24.119], [0.0, 12.982, 28.646], [-0.0, 1.609, 30.94], [2.314, 3.193, 30.876], [2.308, 4.854, 28.629], [9.231, 12.953, 33.152], [-0.0, 1.586, 35.393], [2.307, 3.202, 35.393], [2.309, 4.842, 33.127], [0.0, 6.455, 28.641], [0.0, 8.106, 30.901], [2.309, 9.703, 30.882], [2.34, 11.353, 28.63], [9.231, 6.43, 33.143], [9.231, 8.116, 35.387], [2.307, 9.731, 35.393], [2.309, 11.366, 33.122], [4.615, 12.994, 28.642], [4.615, 1.585, 30.901], [6.916, 3.193, 30.876], [6.922, 4.854, 28.629], [4.615, 12.958, 33.14], [4.615, 1.587, 35.385], [6.923, 3.202, 35.393], [6.922, 4.842, 33.127], [4.615, 6.456, 28.643], [4.615, 8.102, 30.905], [6.922, 9.703, 30.882], [6.891, 11.353, 28.63], [4.615, 6.431, 33.148], [4.615, 8.118, 35.39], [6.923, 9.731, 35.393], [6.922, 11.366, 33.122]]}, "run_times": ["r²SCAN+rVV10 relaxation of a strained layer in VASP, 2 runs (4 to 32 atoms): 134 to 5,842 s each on 16 vCPUs (AMD EPYC, Intel Xeon).", "r²SCAN and HSE06 levels of a strained layer in VASP, 2 runs (4 to 32 atoms): 279 to 2,310 s each on 16 vCPUs (AMD EPYC, Intel Xeon).", "r²SCAN levels of a strained layer, without and with spin–orbit coupling, in VASP, 2 runs (4 to 32 atoms): 91 to 743 s each on 16 vCPUs (AMD EPYC).", "r²SCAN relaxation of the superlattice in VASP (128 atoms): 2,255 s on 60 vCPUs (Intel Xeon)."]}